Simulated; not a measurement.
{"formula": "Cs2Cu2PaSe4", "space_group": "C2/m", "property": "effective masses", "method": {"name": "r²SCAN+rVV10 without spin–orbit coupling or phonons, as the bare bands' conductivity masses, averaged over each edge's carriers at 300 K", "program": "The DFT code and BoltzTraP2 26.3.1", "known_error": "We have no test on magnets or on bands as narrow as its holes', whose masses depend strongly on the functional, and whose real carriers often hop as small polarons."}, "notes": ["A carrier's mass is the harmonic mean over directions.", "The distance to the next band is the least at one k-point, among the states within 0.1 eV of the edge.", "The masses are averaged over magnetic domains.", "The moments are held in their order, which a real crystal may have lost at 300 K. Another order, even of nearly the same energy, can halve or double a heavy mass.", "Values are capped at 50 mₑ. A heavier mass is only rough, and the interpolation's noise can make it far too light.", "In reality an actinide's 5f bands are much changed by spin–orbit coupling and by correlation, which are left out, so the figures for any edge that is made of them are only a rough guide.", "The remaining notes are on the crystal's structure and ground state.", "Few compounds of Pa have been made, so a missing competing phase is likelier than usual.", "A partly filled 5f shell has several states in r²SCAN, and a calculation can end in one that is up to 0.1 eV per atom above the lowest, with another gap and another ranking of the magnetic orders.", "r²SCAN puts the filled 5f levels of protactinium too high and the empty ones too low, so the real gap may be much wider than r²SCAN's.", "With spin–orbit coupling a gap in r²SCAN+rVV10 is usually too narrow, so it needn't be nearer the real one than the gap without.", "r²SCAN+rVV10 can choose the wrong magnetic order, or give one to a crystal that really has none."], "caution": "Some of these results are doubtful; see the notes after them.", "structure": {"cell": {"a": 15.107, "b": 4.172, "c": 8.346, "beta": 108.11}, "sites": [["Cs", "4i", 0.1406, 0, 0.5619], ["Cu", "4i", 0.3226, 0, 0.0153], ["Pa", "2a", 0, 0, 0], ["Se", "4i", 0.1968, 0, 0.1552], ["Se", "4i", 0.4783, 0, 0.2252]], "relaxed_in": "r²SCAN+rVV10", "starting_structure": "a calculated one from the Alexandria database"}, "values": {"electron_mass_mₑ": 1.3, "electron_masses_by_direction_mₑ": {"at 5° from c": 0.73, "along b": 1.3, "at 5° from the normal to the bc plane": 9.0}, "electron_density_of_states_mass_mₑ": 1.7, "effective_density_of_conduction_states_at_300_K_per_cm3": 5.4e+19, "distance_to_the_next_conduction_band_of_its_spin_eV": 0.26, "hole_mass_mₑ": "over 50", "hole_masses_by_direction_mₑ": {"along b": 31, "at 3° from a": "over 50", "at 3° from the normal to the ab plane": "over 50"}, "hole_density_of_states_mass_mₑ": 21, "effective_density_of_valence_states_at_300_K_per_cm3": 2.3e+21, "distance_to_the_next_valence_band_of_its_spin_eV": 0.56}, "ground_state": {"method": "r²SCAN+rVV10", "program": "dft", "energy_above_hull_meV_per_atom": 0, "magnetic_order": "antiferromagnetic"}, "notes_on_the_results": {"notes": ["Holes: 30.6 mₑ along b, 120 at 3° from a and 320 at 3° from the normal to the ab plane, with a harmonic mean of 68. Their density-of-states mass, with all bands and valleys, is 20.6 mₑ. At the edge's own wavevector, the next band of its spin lies 1.11 eV lower. Among the states within 0.1 eV of the edge, that vertical distance falls to about 0.56 eV.", "The gap of these bands, 0.56 eV, is well under HSE06's, 1.69, so their edges may be other states than the real ones, or have other shapes.", "The magnetic cell is twice as large as the crystal's primitive cell. That folds the bands, so the next band can be the same one, brought from another wavevector.", "The remaining notes are on the crystal's structure and ground state.", "The ground state's moments on protactinium are the spins alone, without the orbital moments that spin–orbit coupling brings. The real moments on protactinium, and their order, may be quite different, or they may vanish.", "Against the structure on which the magnetic orders were first compared, the lowest one's relaxation strains the crystal by up to 2.4% and shifts atoms by up to 0.04 Å.", "The ground state's band edges weren't searched for again with spin–orbit coupling, so its gap with that may be too wide."]}, "run_times": {"this_property": ["r²SCAN+rVV10 single point with band energies, 5 runs (18 atoms, 240 k-points, spin-polarised): from 3.4 min to 5.4 min (both of those: bands at 320 k-points) on 16 vCPUs (Intel Xeon), summing to 21 min.", "BoltzTraP2, band interpolation and Boltzmann transport (18 atoms, 8 bands, 584 irreducible k-points): 10 s on 4 vCPUs (Intel Xeon).", "Together these used 5.6 vCPU-hours."]}}